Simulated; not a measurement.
{"formula": "ScAgInSn", "space_group": "Pmmm", "property": "plasma frequency and Fermi velocity", "method": {"name": "r²SCAN", "program": "The DFT code and BoltzTraP2 26.3.1", "known_error": "In our tests on 28 metals, its plasma frequencies missed the measured ones by 13% in the median and were mostly too high, most of all in the magnets Fe and FeSn, at 1.7 and 2.6 times the measured."}, "notes": ["BoltzTraP2 interpolated the bands from 396 irreducible k-points. The sums over the Fermi surface are at 300 K, without spin–orbit coupling. The plasma frequency is Drude's, unscreened. All electrons are taken to have one mean free path λ, which isn't calculated. Correlations that make electrons heavier are left out.", "The remaining notes are on the crystal's structure and ground state.", "r²SCAN puts grey tin, the reference for Sn, about 0.1 eV per atom too far below white tin, the metal (against the real difference in Mehl et al., arXiv:2010.07168). So a metal's formation energy can be about 0.1 eV too high for each Sn atom, as our fit to measured intermetallics also finds, with a wide scatter. That changes its energy above the hull only where elemental Sn is a competing phase."], "values": {"plasma_frequency_eV": 5.38, "rms_fermi_velocity_1e5_m_per_s": 8.55, "resistivity_times_mean_free_path_1e-16_ohm_m2": 15.1, "lowest_plasma_frequency_eV": 4.95, "highest_plasma_frequency_eV": 5.71, "resistivity_times_mean_free_path_along_best_axis_1e-16_ohm_m2": 12.6, "resistivity_times_mean_free_path_along_worst_axis_1e-16_ohm_m2": 18.0}, "structure": {"cell": {"a": 4.246, "b": 4.33, "c": 4.607}, "sites": [["Sc", "1a", 0, 0, 0], ["Ag", "1g", 0, 0.5, 0.5], ["In", "1d", 0.5, 0, 0.5], ["Sn", "1f", 0.5, 0.5, 0]], "relaxed_in": "r²SCAN", "starting_structure": "a calculated one from the Alexandria database"}, "ground_state": {"method": "r²SCAN", "program": "dft", "energy_above_hull_meV_per_atom": 17, "magnetic_order": "none"}, "notes_on_the_results": {"notes": ["The plasma frequency is 5.71 eV along a, 5.45 along b and 4.95 along c, with a root mean square of 5.38. On their own k-mesh, these sums have 0.32 states per eV and atom at the Fermi level.", "The resistivity times λ is 12.6 × 10⁻¹⁶ Ω m² along a, 15.7 along b and 18.0 along c, with a harmonic mean of 15.1."]}, "run_times": {"this_property": ["r²SCAN single point with band energies, 3 runs (4 atoms, 500 k-points): from 15 s (bands at 396 k-points) to 22 s (bands at 320 k-points) on 4 vCPUs (AMD EPYC), summing to 53 s.", "BoltzTraP2, band interpolation and Boltzmann transport, 2 runs (4 atoms, 3 bands): 8 s (160 irreducible k-points) and 8 s (396 irreducible k-points) on 4 vCPUs (Intel Xeon).", "Together these used 4.6 vCPU-minutes."]}}